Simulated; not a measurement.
{"formula": "Tl2CdSnTe4", "space_group": "I-42m", "property": "lattice thermal conductivity", "of": {"temperature_K": 300}, "method": {"name": "the phonons' Boltzmann equation with three-phonon, four-phonon and isotope scattering, and wave-like tunnelling between branches, on forces from r²SCAN+rVV10", "program": "The DFT code, phono3py 4.13 and FourPhonon 1.3, with our own scripts for the force constants", "known_error": "In our test of r²SCAN near 300 K on 7 crystals with such strongly damped phonons, it was typically a factor of 1.4 from the measured value, and mostly too low."}, "notes": ["The conductivity is a mean over directions, for the perfect lattice as it is at 0 K, whether or not that survives to this temperature.", "The force constants were fitted to the forces in 140 randomly displaced supercells, with Born charges found by perturbation theory with r²SCAN.", "The strongest bonds set the cubic forces' share, which says little of a loosely held atom.", "The carriers' medians are weighted by the heat that each mode carries, and that of the free path needn't be the product of the other two. These medians follow whichever modes still carry the heat, so more scattering can raise them.", "The carriers' speed along a direction is only its part that way, and the figures that name no direction are of the mean.", "Branches are counted from the lowest at each wavevector.", "The phonons' mesh has 1,458 wavevectors, and a listed mode's share of the heat is that of all its equivalent wavevectors together. The modes nearest Γ also stand for the longer waves that the mesh misses, so their shares, and those of the lowest frequencies, depend on the mesh. The four-phonon rates are sampled at random, so the lifetime and share of a mode that is scattered mostly that way can be far off.", "Tunnelling between branches is in the conductivity, and is left out of the shares of the heat and of the medians.", "Wavevectors q are in the reciprocal axes of the conventional cell.", "The vibrations are calculated without spin–orbit coupling, which can shift them with such heavy atoms.", "The remaining notes are on the crystal's structure and ground state.", "Without spin–orbit coupling, a narrow gap in r²SCAN+rVV10 of a compound of Sb, Te, Hg or Tl can be too wide as well as too narrow."], "caution": "Some of these results are doubtful; see the notes after them.", "structure": {"cell": {"a": 8.507, "c": 7.221}, "sites": [["Tl", "4c", 0, 0.5, 0], ["Cd", "2a", 0, 0, 0], ["Sn", "2b", 0, 0, 0.5], ["Te", "8i", 0.1807, 0.1807, 0.2595]], "relaxed_in": "r²SCAN+rVV10", "starting_structure": "a measured one from the Crystallography Open Database"}, "values": {"conductivity_W_per_m_K": 0.38, "conductivity_by_axis_W_per_m_K": {"a": 0.26, "b": 0.26, "c": 0.63}, "isotopically_pure_conductivity_W_per_m_K": 0.38, "conductivity_in_100_nm_grains_W_per_m_K": 0.33, "conductivity_by_axis_within_one_100_nm_grain_W_per_m_K": {"a": 0.22, "b": 0.22, "c": 0.55}, "frequency_below_which_heat_is_carried_in_100_nm_grains_cm-1": {"50%": 31, "90%": 84}, "percent_of_heat_by_the_lowest_three_branches_in_100_nm_grains": 48, "lattice_thermal_diffusivity_mm2_per_s": 0.31, "isochoric_heat_capacity_MJ_per_m3_K": 1.25, "heat_carriers": {"median_free_path_nm": 4.1, "median_speed_km_per_s": 1.2, "median_lifetime_ps": 4.2, "percent_of_heat_capacity_that_carries_half_the_heat": 1.5}, "heat_carriers_along_the_best_direction": {"median_speed_km_per_s": 0.98, "median_lifetime_ps": 2.7, "percent_of_heat_capacity_that_carries_half_the_heat": 2.1}, "heat_carriers_along_the_worst_direction": {"median_speed_km_per_s": 0.88, "median_lifetime_ps": 9.4, "percent_of_heat_capacity_that_carries_half_the_heat": 0.26}, "frequency_below_which_heat_is_carried_cm-1": {"50%": 22, "90%": 82}, "percent_of_heat_by_frequency_cm-1": {"0 to 20": 47, "20 to 40": 19, "40 to 60": 13, "60 to 80": 10, "80 to 100": 3, "100 to 120": 3, "120 to 140": 4, "over 140": 2}, "percent_of_heat_by_branch": {"1": 16, "2": 20, "3": 20, "4": 1, "5": 5, "6": 4, "7 to 24": 34}, "modes_that_carry_the_most_heat": [{"branch": 3, "at": "q = (1/9, 0, 1/9)", "equivalent_wavevectors": 8, "frequency_cm-1": 17, "speed_km_per_s": 2.4, "lifetime_ps": 18, "percent_of_heat": 4.8}, {"branch": 3, "at": "q = (0, 0, 1/9)", "equivalent_wavevectors": 2, "frequency_cm-1": 15, "speed_km_per_s": 2.8, "lifetime_ps": 39, "percent_of_heat": 4.4}, {"branch": 3, "at": "q = (1/9, 0, 0)", "equivalent_wavevectors": 4, "frequency_cm-1": 10, "speed_km_per_s": 2.3, "lifetime_ps": 28, "percent_of_heat": 3.5}, {"branch": 2, "at": "q = (1/9, 0, 1/9)", "equivalent_wavevectors": 8, "frequency_cm-1": 10, "speed_km_per_s": 1.4, "lifetime_ps": 33, "percent_of_heat": 2.8}, {"branch": 1, "at": "q = (1/9, 0, 1/9)", "equivalent_wavevectors": 8, "frequency_cm-1": 9, "speed_km_per_s": 1.3, "lifetime_ps": 27, "percent_of_heat": 2.2}, {"branch": 1, "at": "q = (1/9, 0, 0)", "equivalent_wavevectors": 4, "frequency_cm-1": 6, "speed_km_per_s": 1.3, "lifetime_ps": 50, "percent_of_heat": 2.1}, {"branch": 2, "at": "q = (1/9, 0, 0)", "equivalent_wavevectors": 4, "frequency_cm-1": 6, "speed_km_per_s": 1.4, "lifetime_ps": 44, "percent_of_heat": 2.0}, {"branch": 3, "at": "q = (1/9, 1/9, 0)", "equivalent_wavevectors": 4, "frequency_cm-1": 15, "speed_km_per_s": 2.3, "lifetime_ps": 16, "percent_of_heat": 1.8}], "heat_capacity_weighted_anharmonic_linewidth_percent_of_frequency": 6.6, "that_linewidth_without_four_phonon_scattering_percent": 4.4, "cubic_forces_at_classical_thermal_displacements_percent_of_harmonic": 22, "four_phonon_percent_of_heat_carrying_phonons_scattering": 27, "tunnelling_percent_of_conductivity": 18}, "ground_state": {"method": "r²SCAN+rVV10", "program": "dft", "energy_above_hull_meV_per_atom": 0, "magnetic_order": "none"}, "notes_on_the_results": {"notes": ["The conductivity would be 36% higher without four-phonon scattering, and unchanged in the relaxation-time approximation.", "Our own correction for the longest sound waves, which phono3py's mesh samples poorly, gives 10% of the conductivity.", "The grains' walls are taken to scatter every phonon. The conductivity in grains includes 0.07 W/(m K) of tunnelling, which was calculated again with the walls' scattering added to the modes' widths. The values by axis within one grain include tunnelling.", "Tunnelling isn't calculated again for the mean values without four-phonon scattering and with one isotope of each element, but is held at 0.07 W/(m K).", "By the fitted force constants, the lowest optical mode at Γ is 25 cm⁻¹, moving the atoms mostly along c, with 64% of its kinetic energy on Tl and 24% on Te; and the lowest mode of the waves that double the cell, at the zone-boundary point q = (0, 0, 1), is 18 cm⁻¹, moving the atoms mostly along c, with 99% of its kinetic energy on Tl. Under 40 cm⁻¹ the fit can be off by tens of cm⁻¹, and can hide a weak instability. A mode can be low because its atoms are heavy, so these shares needn't show which atom is held most loosely.", "At 300 K its phonons are strongly damped. Heat then also shifts their frequencies, which is left out, and can change the value by a third or more.", "A separate calculation of its harmonic spectrum, by frozen waves, found no imaginary mode at its own wavevectors."]}, "run_times": {"this_property": ["Drawing of randomly displaced supercells: 1 s on 4 vCPUs (AMD EPYC).", "r²SCAN+rVV10 single point, 118 runs: from 8 s (32 atoms, 6 k-points) to 24 s (40 atoms, 2×2×2 k-mesh) on 16 vCPUs (AMD EPYC), summing to 26 min.", "r²SCAN+rVV10 single point, 26 runs (24 atoms): from 22 s to 30 s (both of those: 9 k-points) on 4 vCPUs (AMD EPYC), summing to 11 min.", "r²SCAN DFPT permittivity and Born charges with their ground state (8 atoms, 144 k-points, further k-points of its own for the field's response): 3.0 min on 4 vCPUs (Intel Xeon 6975P-C).", "phono3py and FourPhonon, phonon Boltzmann transport with three-phonon scattering and randomly sampled four-phonon processes, after a fit of force constants to given forces (8 atoms, 1,458 three-phonon q-points): 5.2 min on 16 vCPUs (Intel Xeon).", "Together these used 9.2 vCPU-hours."]}}